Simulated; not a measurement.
{"formula": "RbAg2SbCl6", "space_group": "R3", "property": "refractive index and optical absorption", "method": {"name": "r²SCAN+rVV10 by independent particles, moved to HSE06's gap, without excitons, local fields, phonons or spin–orbit coupling", "program": "dft", "known_error": "In our tests on 54 crystals with direct gaps over 1.2 eV, it missed the refractive index measured below the gap by 3% on average, while Abbe numbers were about a quarter too high, and absorption near the edge was often only half the measured."}, "notes": ["If p, d or f levels of Sb form a band edge, spin–orbit coupling mixes them, which can brighten a weak or forbidden transition, though not one that parity forbids, and can shrink the spread between polarisations.", "The onsets share the error of HSE06's gap. In our tests on 80 compounds of Cu or Ag, HSE06 missed the measured gap by 0.35 eV on average, and was usually too narrow.", "Coordinates of k are in the reciprocal axes of the conventional cell.", "The remaining notes are on the crystal's structure and ground state.", "r²SCAN+rVV10 puts Cu's and Ag's filled d levels too high, so such a compound's gap is typically 1 to 2 eV too narrow, and can close.", "With spin–orbit coupling a gap in r²SCAN+rVV10 is usually too narrow, so it needn't be nearer the real one than the gap without."], "caution": "Some of these results are doubtful; see the notes after them.", "values": {"refractive_index_at_long_wavelengths": 1.95, "electronic_permittivity": 3.79, "refractive_index_at_589_nm": 2.01, "refractive_index_at_589_nm_by_polarisation": {"across c": 2.03, "along c": 1.98}, "birefringence_at_long_wavelengths": 0.037, "birefringence_at_589_nm": 0.047, "abbe_number": 19, "onset_of_direct_absorption_at_1_per_μm_eV": 4.07, "onset_above_band_gap_eV": 0.14, "onset_of_direct_absorption_at_10_per_μm_eV": 4.36, "direct_absorption_at_589_nm_per_μm": 0, "efficiency_of_an_ideal_solar_cell_0.5_μm_thick_by_direct_absorption_percent": 0.0}, "structure": {"cell": {"a": 7.141, "c": 18.728}, "sites": [["Rb", "3a", 0, 0, 0], ["Ag", "3a", 0, 0, 0.2027], ["Ag", "3a", 0, 0, 0.7357], ["Sb", "3a", 0, 0, 0.5347], ["Cl", "9b", 0.0106, 0.3343, 0.7965], ["Cl", "9b", 0.1077, 0.7529, 0.2886]], "relaxed_in": "r²SCAN+rVV10", "starting_structure": "a calculated one from the Alexandria database"}, "ground_state": {"method": "r²SCAN+rVV10", "program": "dft", "energy_above_hull_meV_per_atom": 48, "magnetic_order": "none"}, "notes_on_the_results": {"notes": ["Every transition is moved up by 0.99 eV, which makes the least direct gap 4.02 eV, as in HSE06. The band gap in HSE06 is 3.93 eV, and without phonons nothing is absorbed between the two.", "The transition across r²SCAN+rVV10's least direct gap, at a point near k = (0, 0, 0.28), is weak: its Kane energy 2|p|²/m is 0.12 eV, as a mean over polarisations (0.19 across c and 0.00 along c). The first transition at that point whose mean Kane energy is 1 eV or more lies 1.27 eV higher.", "Some polarisation reaches 1 per μm at 4.05 eV, and at 4.19 eV all of them do, a spread of 0.14 eV. By axis, it is first reached at 4.05 eV across c and 4.19 eV along c.", "Up to 11 eV, the mean ε₂, smoothed by 0.1 eV, has peaks of 4.5 at 4.8 eV, 2.8 at 6.1 eV, 5.0 at 7.4 eV and 3.0 at 9.1 eV.", "Spin–orbit coupling, which is left out, narrows the least direct gap by 0.20 eV, and may move the onsets by as much."]}, "run_times": {"this_property": ["HSE06 single point with band energies (10 atoms, 50 k-points, bands at 3 k-points): 43 s on 16 vCPUs (Intel Xeon).", "r²SCAN+rVV10 single point with independent-particle optics (10 atoms, 4×4×4 k-mesh, 102 bands, k·p interpolation between the k-points): 42 s on 4 vCPUs (Intel Xeon).", "r²SCAN+rVV10 single point with independent-particle optics (10 atoms, 4×4×4 k-mesh, 1 k-point for the optics, 22 empty bands): 53 s on 4 vCPUs (Intel Xeon).", "Together these used 18 vCPU-minutes."]}}